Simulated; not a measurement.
{"formula": "Mn2HfF8", "space_group": "C2/m", "property": "electric field gradients and quadrupole couplings", "method": {"name": "r²SCAN+U (U = 1.7 eV on Mn)", "program": "dft", "known_error": "In our tests on 74 crystals, none a known magnet or with a U, 83 quadrupole couplings lay typically 10% from the measured ones, but small ones can be far off, and in four salts with nearly degenerate d orbitals Fe's Mössbauer splittings were mostly 1.6 to 3 times too large."}, "notes": ["The gradients are for atoms at rest. Vzz is the tensor's principal value of largest size. A coupling is the size of eQVzz/h, for the isotope's tabulated quadrupole moment Q (Stone, IAEA, INDC(NDS)-0833, 2021). A site's number counts its element's sites in the structure's order.", "Spin–orbit coupling is left out, which can move the gradients at and beside Hf. In our tests it moved some heavy elements' by next to nothing, and Bi's in Bi₂Se₃ by over half.", "The gradients are those of the magnetic state, whose order, uneven filling of the orbitals or slight distortion can give a site a gradient or an asymmetry that the structure's symmetry forbids. Where it makes a site's atoms differ, the largest is given. An NQR line leaves out the hyperfine field of that order, which would split it.", "The remaining notes are on the crystal's structure and ground state.", "In our tests on five chlorides and bromides, the gap in r²SCAN with a U was up to 1.5 eV too narrow. We have tested no fluoride, whose gap may be several eV too narrow.", "r²SCAN+U can choose the wrong magnetic order, or give one to a crystal that really has none."], "caution": "Some of these results are doubtful; see the notes after them.", "values": {"sites": {"Mn": {"Vzz_1e21_V_per_m2": -3.21, "asymmetry": 0.86, "Vzz_axis": "towards a neighbouring F", "isotope": "55Mn", "quadrupole_coupling_size_MHz": 25.6, "highest_NQR_line_MHz": 6.92}, "Hf": {"Vzz_1e21_V_per_m2": 15.5, "asymmetry": 0.37, "isotope": "177Hf", "quadrupole_coupling_size_MHz": 1261, "highest_NQR_line_MHz": 267}, "F1": {"Vzz_1e21_V_per_m2": 6.76, "asymmetry": 0.13}, "F2": {"Vzz_1e21_V_per_m2": -5.76, "asymmetry": 0.78}, "F3": {"Vzz_1e21_V_per_m2": 6.26, "asymmetry": 0.34}}}, "structure": {"cell": {"a": 9.346, "b": 7.128, "c": 4.425, "beta": 102}, "sites": [["Mn", "4i", 0.3639, 0, 0.6828], ["Hf", "2a", 0, 0, 0], ["F", "4i", 0.1466, 0, 0.7327], ["F", "4i", 0.406, 0, 0.2218], ["F", "8j", 0.1205, 0.2043, 0.2432]], "relaxed_in": "r²SCAN+U (U = 1.7 eV on Mn)", "starting_structure": "a calculated one from the Alexandria database"}, "ground_state": {"method": "r²SCAN+U", "program": "dft", "energy_above_hull_meV_per_atom": 45, "magnetic_order": "antiferromagnetic"}, "notes_on_the_results": {"notes": ["By Löwdin's projections, Mn's d orbitals hold 5.17 electrons, and dxy + dx²−y² − (dxz + dyz)/2 − dz² is −0.02, with z along the axis of Vzz. These counts move charge from anions to cations, so they compare only between sites with like neighbours, and to about 0.03 electron. A positive imbalance makes Vzz more positive, but uneven p orbitals, which aren't counted, often outweigh it.", "Where the asymmetry is near 1, Vzz's sign and axis say little."]}, "run_times": {"this_property": ["r²SCAN+U single point with electric field gradients (22 atoms, 144 k-points, spin-polarised): 23 s on 16 vCPUs (AMD EPYC).", "r²SCAN+U single point (22 atoms, 144 k-points, spin-polarised): 33 s on 16 vCPUs (AMD EPYC).", "Together these used 15 vCPU-minutes."]}}